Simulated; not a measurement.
{"formula": "Pr4O4(AsO4)Br", "space_group": "P4_2/m", "property": "orbital make-up of the electronic states", "method": {"name": "r²SCAN, with Löwdin's projections of the states", "program": "our DFT code", "known_error": "In our tests on 61 crystals, our DFT code and VASP agreed within 0.05 eV on a centre and 1 point on a share nine times in ten, but another choice of orbitals often changes a share by 10 to 60% of itself, and typically moves a centre by 0.1 eV, or by 0.3 for an early metal's d and 0.7 for a metal's p."}, "notes": ["Our DFT code projects the states on free atoms' orbitals, made orthogonal by Löwdin's method, and our own script averages over energy, so counts and shares are approximate.", "A shell's centre is the mean energy of the middle 80% of its filled states, over all its element's atoms, and its marks are the means around their 10% and 90% points. Its count includes its share of the bonds, so a formally empty shell has one too.", "What a shell has below the lowest energy that is counted, as in the 2s bands of N, O and F, is left out, so its count can be short.", "Energies are from the valence-band top, and states are counted down to −12 eV, or −17 for As 4s. A shell may have gaps between its marks, so its centre is a mean and needn't be a level. Weight in a distant band can pull a mark far out, and the centre too.", "The shares of the highest filled and the lowest empty state are means over any states that are degenerate with them. Those within 0.3 eV can differ, since a flatter band nearby can outweigh that state.", "The d shell of Pr is wide enough to take in part of the neighbours' states, so its weight in the filled states can be too high.", "These states are calculated without spin–orbit coupling, which would split Br 4p.", "The remaining notes are on the crystal's structure and ground state.", "Pr is calculated as trivalent, with its 4f electrons held in the core, so their moment and levels are left out. Its PAW file is pslibrary's, regenerated with an added f projector that was set by agreement with VASP.", "Pr's filled 4f level can really lie above the anions' bands, and narrow the gap greatly.", "The gap in r²SCAN is usually too narrow, unless a real 4f level lies inside it."], "caution": "Some of these results are doubtful; see the notes after them.", "values": {"filled_shells": {"Pr 5d": {"electrons_per_atom": 1.2, "centre_eV": -1.79, "lower_mark_eV": -3.5, "upper_mark_eV": -0.7}, "As 4s": {"electrons_per_atom": 0.5, "centre_eV": -8.18, "lower_mark_eV": -9.3, "upper_mark_eV": -8.1}, "As 4p": {"electrons_per_atom": 1.2, "centre_eV": -4.79, "lower_mark_eV": -5.0, "upper_mark_eV": -3.5}, "O 2p": {"electrons_per_atom": 4.9, "centre_eV": -1.62, "lower_mark_eV": -4.2, "upper_mark_eV": -0.3}, "Br 4p": {"electrons_per_atom": 5.5, "centre_eV": -1.33, "lower_mark_eV": -2.3, "upper_mark_eV": -0.6}}, "shares_within_0.3_eV_of_the_valence_band_top_percent": {"O 2p": 90, "Pr 5d": 3, "Br 4p": 2, "the rest": 4}, "shares_within_0.3_eV_of_the_conduction_band_bottom_percent": {"Pr 5d": 24, "O 2p": 9, "As 4s": 9, "Br 4p": 1, "the rest": 57}, "shares_of_the_highest_filled_state_percent": {"O 2p": 93, "Pr 5d": 3, "the rest": 4}, "shares_of_the_lowest_empty_state_percent": {"Pr 5d": 21, "As 4s": 8, "O 2p": 7, "the rest": 64}}, "structure": {"cell": {"a": 8.402, "c": 13.361}, "sites": [["Pr", "8k", 0.013, 0.2438, 0.1669], ["Pr", "8k", 0.2437, 0.5166, 0.3316], ["As", "4j", 0.2526, 0.9558, 0], ["O", "2e", 0, 0, 0.25], ["O", "2f", 0.5, 0.5, 0.25], ["O", "4i", 0, 0.5, 0.238], ["O", "4j", 0.0882, 0.8368, 0], ["O", "4j", 0.4163, 0.8361, 0], ["O", "8k", 0.0682, 0.7476, 0.396], ["O", "8k", 0.2488, 0.2555, 0.2694], ["Br", "4j", 0.2524, 0.4412, 0]], "relaxed_in": "r²SCAN", "starting_structure": "a calculated one from the Materials Project"}, "ground_state": {"method": "r²SCAN", "program": "our DFT code", "energy_above_hull_meV_per_atom": 0, "magnetic_order_without_4f_moments": "none"}, "notes_on_the_results": {"notes": ["The rest of the states lies in shells that aren't named, such as most elements' outer s, or in no orbital, as between the atoms. At the conduction-band bottom it is so large that the named shells are a poor description. Most metals' empty p shells aren't projected on, so their neighbours' counts and shares take in part of that weight."]}, "run_times": {"this_property": ["Our DFT code, r²SCAN single point with density of states (56 atoms, 3×3×3 k-mesh, 245-point k-mesh for the density of states): 3.3 min on 16 vCPUs (Intel Xeon)."]}}